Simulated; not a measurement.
{"formula": "Ba2Mg3In5", "space_group": "P-4m2", "property": "plasma frequency and Fermi velocity", "method": {"name": "r²SCAN", "program": "The DFT code and BoltzTraP2 26.3.1", "known_error": "In our tests on 28 metals, its plasma frequencies missed the measured ones by 13% in the median and were mostly too high, most of all in the magnets Fe and FeSn, at 1.7 and 2.6 times the measured."}, "notes": ["BoltzTraP2 interpolated the bands from 3150 irreducible k-points. The sums over the Fermi surface are at 300 K, without spin–orbit coupling. The plasma frequency is Drude's, unscreened. All electrons are taken to have one mean free path λ, which isn't calculated. Correlations that make electrons heavier are left out."], "caution": "The crystal's structure or ground state is in some doubt; see the notes after the results.", "structure": {"cell": {"a": 4.889, "c": 12.615}, "sites": [["Ba", "2g", 0, 0.5, 0.2613], ["Mg", "1a", 0, 0, 0], ["Mg", "2g", 0, 0.5, 0.8656], ["In", "1b", 0.5, 0.5, 0], ["In", "1c", 0.5, 0.5, 0.5], ["In", "1d", 0, 0, 0.5], ["In", "2g", 0, 0.5, 0.638]], "relaxed_in": "r²SCAN", "starting_structure": "a calculated one from the Alexandria database"}, "values": {"plasma_frequency_eV": 4.12, "rms_fermi_velocity_1e5_m_per_s": 6.84, "resistivity_times_mean_free_path_1e-16_ohm_m2": 21.4, "lowest_plasma_frequency_eV": 2.78, "highest_plasma_frequency_eV": 4.65, "resistivity_times_mean_free_path_along_best_axis_1e-16_ohm_m2": 17.1, "resistivity_times_mean_free_path_along_worst_axis_1e-16_ohm_m2": 42.9}, "ground_state": {"method": "r²SCAN", "program": "dft", "energy_above_hull_meV_per_atom": 94, "magnetic_order": "none"}, "notes_on_the_results": {"notes": ["The plasma frequency is 4.65 eV in the ab plane and 2.78 along c, with a root mean square of 4.12. On their own k-mesh, these sums have 0.42 states per eV and atom at the Fermi level.", "The resistivity times λ is 17.1 × 10⁻¹⁶ Ω m² in the ab plane and 42.9 along c, with a harmonic mean of 21.4.", "The remaining notes are on the crystal's structure and ground state.", "The crystal lies 94 meV per atom above another structure of this formula, one built by analogy with a form of Sr₂Mg₃In₅, in space group P-4m2 too but with its atoms arranged differently."]}, "run_times": {"this_property": ["r²SCAN single point with band energies (10 atoms, 144 k-points, bands at 40 k-points): 46 s on 4 vCPUs (Intel Xeon).", "r²SCAN single point with band energies, 11 runs (10 atoms, 144 k-points): from 26 s (bands at 440 k-points) to 1.7 min (bands at 1,575 k-points) on 16 vCPUs (Intel Xeon), summing to 11 min.", "BoltzTraP2, band interpolation and Boltzmann transport, 6 runs (10 atoms, 6 bands): from 4 s (84 irreducible k-points) to 82 s (3,150 irreducible k-points) on 4 vCPUs (AMD EPYC), summing to 1.9 min.", "Together these used 3.2 vCPU-hours."]}}